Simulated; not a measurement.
{"material": "Pnma Ni₂Si(001) on Pmmn Ag₃Sn(001)", "family": "joints between two conductors", "design": {"substrate": "Ag3Sn", "film": "Ni2Si", "fit": 1}, "method": "One abrupt interface between two stoichiometric slabs in vacuum, at 0 K, with the film strained to the substrate. Indices are on the axes of each space group's standard setting. Each crystal was relaxed beforehand in r²SCAN+rVV10 in VASP. The learned potential PET-MAD ranked its faces and endings, and with D3 chose the arrangement, and but for magnetic metals and some other magnets set the film's thinning and inner displacements and each slab's far face, which DFT holds as they are. r²SCAN+rVV10 in our DFT code (PAW, 480 eV, dipole correction) relaxed up to 6 Å on each side of the interface, and the same atoms of each slab alone, for up to three pairs of endings. The values are those of the pair with the highest work of separation less the cost of its two cuts, which is the potential's less what the bare slabs gain in DFT.", "check_against_measurements": {"summary": "The works were compared with published values for 30 pairs. The 6 pairs of solid elements, whose values rest on estimated surface energies, were 0.27 J/m² off (root mean square), but the 24 of a metal on a carbide, nitride or boride, mostly measured as liquid drops and then raised by 28% (the median by which the solid metals' calculated surface energies exceed their liquids' measured surface tensions), were 1.3 J/m² too high on average, and their differences hardly beat predicting none (1.15 against 1.26 J/m²). The work functions of 41 faces, nearly all of elements, were 0.31 eV off, and 0.11 eV too low on average. Works between other compounds, and the distance, are unchecked. About a fifth of the library was added after this comparison: most of its magnets, ordered alloys and semimetals, every crystal of over 24 atoms, and those with Pr, Nd or a noble gas.", "properties": {"work of separation": {"bar": "missed, with an error in a change of 1.18 J/m², against a bar of 0.45 and 1.44 for predicting no change", "least_change_taken_as_resolved": "1.45 J/m²"}, "contact potential": {"bar": "missed, with an error in a change of 0.41 eV, against a bar of 0.30 and 0.82 for predicting no change", "least_change_taken_as_resolved": "0.45 eV"}}}, "warnings": ["Nothing tests how far the two crystals would react in time, or whether this interface could be grown. Other faces, endings or oxygen contents can give very different values."], "substrate": {"formula": "Ag3Sn", "space_group": "Pmmn", "lattice_lengths_A": [4.764, 6.022, 5.165], "face": "(001)", "cells_in_the_ending": 1, "outer_planes_before_relaxing": "AgSn, Ag₂ at 0.9 Å, Ag₂ at 2.6 Å", "on_the_relaxed_bare_face": "each element's outermost atom lies at a depth of 0.0 Å for Sn and 0.3 Å for Ag", "bare_work_function_eV": 4.44}, "film": {"formula": "Ni2Si", "space_group": "Pnma", "lattice_lengths_A": [4.913, 3.698, 6.996], "face": "(001)", "cells_in_the_ending": 1, "outer_planes_before_relaxing": "Ni, Si at 0.6 Å, Ni at 1.0 Å, Ni at 1.9 Å", "on_the_relaxed_bare_face": "each element's outermost atom lies at a depth of 0.0 Å for Ni and 0.5 Å for Si", "note": "The lattice lengths are the unstrained crystal's, and the bare levels the strained film's.", "bare_work_function_eV": 4.75}, "fit": "5 cells of Ni₂Si(001) on 3 of Ag₃Sn(001), with [100] along [100], in 86.1 Å² and 192 atoms; the film is strained by −2.3% and −3.0% in the plane and +2.5% along its normal", "values": {"work_of_separation_J_per_m2": 2.53, "shortest_distance_across_A": 2.57, "contact_potential_eV": 0.31}, "standard_errors": {}, "definitions": {"work_of_separation_J_per_m2": "The energy to part the interface into two relaxed slabs, with the film still strained.", "shortest_distance_across_A": "The shortest distance between an atom of the substrate and one of the film.", "contact_potential_eV": "The film's work function less the substrate's, on the bare faces that join."}, "search": ["the learned potential PET-MAD, with D3's dispersion, relaxed 30 placings of 3 pairs of endings, and has a work of separation of 2.74 J/m² for this one", "Ag₃Sn ends, before relaxing and in one cell of its face, in AgSn, Ag₂ at 0.9 Å, Ag₂ at 2.6 Å", "Ni₂Si ends, before relaxing and in one cell of its face, in Ni, Si at 0.6 Å, Ni at 1.0 Å, Ni at 1.9 Å"], "other_endings": ["in the same DFT with Ni₂Si ending in Ni, Si at 0.4 Å, Ni at 1.0 Å, Ni at 1.6 Å, which ranks 0.24 J/m² behind: contact potential +0.16 eV and work of separation 2.19 J/m², with a bare work function of 4.59 eV for Ni₂Si and Ni–Sn nearest across (its joined cell's furthest atom, of Ag, moved 1.24 Å; less sure, for a rearranged joined cell)", "in the same DFT with Ni₂Si ending in Si, Ni at 0.4 Å, Ni at 1.2 Å, Si at 1.6 Å, which ranks 0.54 J/m² behind: contact potential +0.64 eV and work of separation 2.00 J/m², with a bare work function of 5.08 eV for Ni₂Si and Ni–Sn nearest across (its joined cell's furthest atom, of Sn, moved 0.47 Å)"], "bonding": "shortest distance across 2.57 Å (Ni–Sn, the film's atom first); contacts within 1.17 times their covalent radii and 0.7 Å of both atoms' shortest: Ni–Sn 9.3 per nm² at 2.57–2.95 Å, Ni–Ag 19.8 per nm² at 2.59–2.92 Å, Si–Ag 5.8 per nm² at 2.74–2.92 Å, Si–Sn 2.3 per nm² at 2.84–2.85 Å", "structure": {"cell_A": [[4.764, 0.0, 0.0], [0.0, 18.065, 0.0], [0.0, 0.0, 43.2]], "symbols": "Sn Ag Ag Ag Ag Ag Ag Sn Sn Ag Ag Ag Ag Ag Ag Sn Sn Ag Ag Ag Ag Ag Ag Sn Sn Ag Ag Ag Ag Ag Ag Sn Sn Ag Ag Ag Ag Ag Ag Sn Sn Ag Ag Ag Ag Ag Ag Sn Sn Ag Ag Ag Ag Ag Ag Sn Sn Ag Ag Ag Ag Ag Ag Sn Sn Ag Ag Ag Ag Ag Ag Sn Ni Si Ni Ni Si Ni Ni Si Ni Ni Si Ni Ni Si Ni Ni Si Ni Ni Si Ni Ni Si Ni Ni Si Ni Ni Si Ni Ni Si Ni Ni Si Ni Ni Si Ni Ni Si Ni Ni Si Ni Ni Si Ni Ni Si Ni Ni Si Ni Ni Si Ni Ni Si Ni Ni Si Ni Ni Si Ni Ni Si Ni Ni Si Ni Ni Si Ni Ni Si Ni Ni Si Ni Ni Si Ni Ni Si Ni Ni Si Ni Ni Si Ni Ni Si Ni Ni Si Ni Ni Si Ni Ni Si Ni Ni Si Ni Ni Si Ni Ni Si Ni Ni Si Ni Ni Si Ni", "substrate_atoms": 72, "positions_from_the_learned_potential_A": [[2.38, 0.0, 7.25], [2.38, 3.01, 7.48], [0.0, 1.47, 8.13], [0.0, 4.55, 8.13], [2.38, 1.47, 9.88], [2.38, 4.54, 9.88], [4.76, 18.06, 10.68], [4.76, 3.01, 10.74], [2.38, 0.0, 12.46], [2.38, 3.01, 12.49], [0.0, 1.5, 13.33], [0.0, 4.52, 13.33], [2.38, 1.51, 15.02], [2.38, 4.52, 15.02], [0.0, 0.0, 15.86], [0.0, 3.01, 15.89], [2.33, 18.0, 17.65], [2.42, 2.97, 17.56], [4.75, 1.45, 18.51], [0.15, 4.51, 18.4], [2.36, 1.7, 20.07], [2.62, 4.6, 19.99], [4.48, 0.28, 21.25], [0.09, 3.15, 20.99], [2.38, 6.02, 7.25], [2.38, 9.03, 7.48], [0.0, 7.49, 8.13], [0.0, 10.57, 8.13], [2.38, 7.5, 9.88], [2.38, 10.57, 9.88], [4.76, 6.02, 10.68], [4.76, 9.03, 10.74], [2.38, 6.02, 12.46], [2.38, 9.03, 12.49], [0.0, 7.53, 13.33], [0.0, 10.54, 13.33], [2.38, 7.53, 15.02], [2.38, 10.54, 15.02], [0.0, 6.02, 15.86], [0.0, 9.03, 15.89], [2.47, 6.03, 17.53], [2.41, 9.13, 17.57], [0.15, 7.55, 18.39], [4.72, 10.62, 18.53], [2.6, 7.47, 19.97], [2.31, 10.37, 20.12], [0.31, 6.04, 20.93], [0.02, 8.9, 21.01], [2.38, 12.04, 7.25], [2.38, 15.05, 7.48], [0.0, 13.52, 8.13], [0.0, 16.59, 8.13], [2.38, 13.52, 9.88], [2.38, 16.59, 9.88], [4.76, 12.04, 10.68], [4.76, 15.05, 10.74], [2.38, 12.04, 12.46], [2.38, 15.05, 12.49], [0.0, 13.55, 13.33], [0.0, 16.56, 13.33], [2.38, 13.55, 15.02], [2.38, 16.56, 15.02], [0.0, 12.04, 15.86], [0.0, 15.05, 15.89], [2.32, 12.13, 17.67], [2.25, 15.07, 17.86], [4.61, 13.59, 18.64], [4.62, 16.55, 18.64], [2.13, 13.29, 20.37], [2.13, 16.89, 20.36], [4.47, 11.81, 21.26], [4.51, 15.09, 21.24], [4.31, 7.88, 35.95], [0.71, 9.68, 35.39], [2.97, 9.68, 35.0], [1.43, 7.88, 34.18], [3.68, 7.88, 33.78], [0.1, 9.68, 33.03], [2.48, 9.68, 32.53], [1.3, 7.88, 31.83], [3.79, 7.88, 31.44], [0.62, 9.68, 30.59], [3.12, 9.69, 30.2], [1.95, 7.88, 29.5], [4.33, 7.88, 28.95], [0.74, 9.69, 28.24], [3.01, 9.69, 27.88], [1.41, 7.89, 27.01], [3.68, 7.89, 26.64], [0.08, 9.69, 25.9], [2.47, 9.71, 25.45], [1.27, 7.91, 24.69], [3.77, 7.87, 24.28], [0.55, 9.7, 23.41], [3.01, 9.7, 23.16], [1.94, 7.88, 22.44], [4.31, 11.49, 35.95], [0.71, 13.3, 35.39], [2.97, 13.3, 35.0], [1.43, 11.49, 34.18], [3.68, 11.49, 33.78], [0.1, 13.3, 33.03], [2.48, 13.3, 32.53], [1.3, 11.49, 31.83], [3.79, 11.49, 31.44], [0.62, 13.29, 30.59], [3.12, 13.3, 30.2], [1.95, 11.5, 29.5], [4.33, 11.49, 28.95], [0.74, 13.3, 28.24], [3.01, 13.31, 27.88], [1.41, 11.5, 27.01], [3.69, 11.51, 26.64], [0.1, 13.31, 25.89], [2.48, 13.3, 25.43], [1.3, 11.52, 24.67], [3.82, 11.51, 24.28], [0.6, 13.35, 23.37], [3.06, 13.29, 23.12], [1.99, 11.51, 22.45], [4.31, 15.1, 35.95], [0.71, 16.91, 35.39], [2.97, 16.91, 35.0], [1.43, 15.1, 34.18], [3.68, 15.1, 33.78], [0.1, 16.91, 33.03], [2.48, 16.91, 32.53], [1.3, 15.1, 31.83], [3.79, 15.11, 31.44], [0.62, 16.9, 30.59], [3.12, 16.92, 30.2], [1.95, 15.11, 29.5], [4.33, 15.11, 28.95], [0.74, 16.92, 28.24], [3.01, 16.91, 27.88], [1.41, 15.11, 27.01], [3.7, 15.11, 26.65], [0.1, 16.91, 25.89], [2.48, 16.91, 25.43], [1.31, 15.11, 24.67], [3.8, 15.11, 24.29], [0.6, 16.87, 23.37], [3.05, 16.92, 23.12], [2.06, 15.1, 22.35], [4.31, 0.65, 35.95], [0.71, 2.46, 35.39], [2.97, 2.46, 35.0], [1.43, 0.65, 34.18], [3.68, 0.65, 33.78], [0.1, 2.46, 33.03], [2.48, 2.46, 32.53], [1.3, 0.65, 31.83], [3.79, 0.65, 31.44], [0.62, 2.45, 30.59], [3.12, 2.47, 30.2], [1.95, 0.66, 29.5], [4.33, 0.65, 28.95], [0.74, 2.46, 28.24], [3.01, 2.46, 27.88], [1.41, 0.65, 27.01], [3.69, 0.65, 26.64], [0.08, 2.46, 25.9], [2.47, 2.44, 25.44], [1.3, 0.63, 24.67], [3.82, 0.64, 24.28], [0.55, 2.45, 23.43], [3.02, 2.46, 23.14], [1.99, 0.65, 22.44], [4.31, 4.27, 35.95], [0.71, 6.07, 35.39], [2.97, 6.07, 35.0], [1.43, 4.26, 34.18], [3.68, 4.26, 33.78], [0.1, 6.07, 33.03], [2.48, 6.07, 32.53], [1.3, 4.26, 31.83], [3.79, 4.27, 31.44], [0.62, 6.07, 30.59], [3.12, 6.08, 30.2], [1.95, 4.27, 29.5], [4.33, 4.27, 28.95], [0.74, 6.08, 28.24], [3.0, 6.08, 27.87], [1.41, 4.27, 27.02], [3.67, 4.27, 26.63], [0.07, 6.08, 25.93], [2.46, 6.08, 25.41], [1.26, 4.25, 24.7], [3.77, 4.28, 24.28], [0.6, 6.08, 23.51], [3.15, 6.08, 22.96], [1.92, 4.28, 22.47]], "relaxed_positions_A": [[2.38, 0.0, 7.25], [2.38, 3.01, 7.48], [0.0, 1.47, 8.13], [0.0, 4.55, 8.13], [2.38, 1.47, 9.88], [2.38, 4.54, 9.88], [4.76, 18.06, 10.68], [4.76, 3.01, 10.74], [2.38, 0.0, 12.46], [2.38, 3.01, 12.49], [0.0, 1.5, 13.33], [0.0, 4.52, 13.33], [2.38, 1.51, 15.02], [2.38, 4.52, 15.02], [0.0, 0.0, 15.86], [0.0, 3.01, 15.89], [2.33, 18.0, 17.66], [2.41, 2.96, 17.56], [4.74, 1.46, 18.51], [0.14, 4.52, 18.41], [2.34, 1.66, 20.08], [2.59, 4.58, 19.98], [4.52, 0.24, 21.22], [0.07, 3.15, 21.01], [2.38, 6.02, 7.25], [2.38, 9.03, 7.48], [0.0, 7.49, 8.13], [0.0, 10.57, 8.13], [2.38, 7.5, 9.88], [2.38, 10.57, 9.88], [4.76, 6.02, 10.68], [4.76, 9.03, 10.74], [2.38, 6.02, 12.46], [2.38, 9.03, 12.49], [0.0, 7.53, 13.33], [0.0, 10.54, 13.33], [2.38, 7.53, 15.02], [2.38, 10.54, 15.02], [0.0, 6.02, 15.86], [0.0, 9.03, 15.89], [2.46, 6.03, 17.55], [2.4, 9.11, 17.57], [0.13, 7.54, 18.4], [4.73, 10.6, 18.53], [2.57, 7.48, 19.98], [2.32, 10.41, 20.11], [0.27, 6.03, 20.93], [0.03, 8.91, 21.02], [2.38, 12.04, 7.25], [2.38, 15.05, 7.48], [0.0, 13.52, 8.13], [0.0, 16.59, 8.13], [2.38, 13.52, 9.88], [2.38, 16.59, 9.88], [4.76, 12.04, 10.68], [4.76, 15.05, 10.74], [2.38, 12.04, 12.46], [2.38, 15.05, 12.49], [0.0, 13.55, 13.33], [0.0, 16.56, 13.33], [2.38, 13.55, 15.02], [2.38, 16.56, 15.02], [0.0, 12.04, 15.86], [0.0, 15.05, 15.89], [2.32, 12.12, 17.68], [2.27, 15.06, 17.84], [4.63, 13.57, 18.61], [4.64, 16.55, 18.61], [2.16, 13.3, 20.36], [2.16, 16.86, 20.35], [4.51, 11.84, 21.24], [4.53, 15.08, 21.23], [4.36, 7.87, 36.01], [0.76, 9.68, 35.45], [3.02, 9.68, 35.06], [1.48, 7.87, 34.24], [3.72, 7.87, 33.83], [0.15, 9.68, 33.09], [2.53, 9.68, 32.59], [1.35, 7.87, 31.88], [3.84, 7.88, 31.5], [0.67, 9.67, 30.65], [3.17, 9.69, 30.26], [1.99, 7.88, 29.56], [4.38, 7.88, 29.0], [0.79, 9.69, 28.3], [3.05, 9.69, 27.92], [1.41, 7.88, 27.06], [3.65, 7.88, 26.65], [0.08, 9.69, 25.97], [2.46, 9.7, 25.43], [1.25, 7.89, 24.73], [3.77, 7.86, 24.3], [0.58, 9.69, 23.47], [3.06, 9.69, 23.14], [1.95, 7.87, 22.46], [4.36, 11.49, 36.01], [0.76, 13.29, 35.45], [3.02, 13.29, 35.06], [1.48, 11.49, 34.24], [3.72, 11.49, 33.83], [0.15, 13.29, 33.09], [2.53, 13.29, 32.59], [1.35, 11.48, 31.88], [3.84, 11.49, 31.5], [0.67, 13.29, 30.65], [3.17, 13.3, 30.26], [1.99, 11.49, 29.56], [4.38, 11.49, 29.0], [0.79, 13.3, 28.3], [3.05, 13.3, 27.92], [1.41, 11.5, 27.06], [3.66, 11.5, 26.66], [0.1, 13.3, 25.96], [2.48, 13.3, 25.42], [1.27, 11.51, 24.72], [3.82, 11.5, 24.3], [0.62, 13.34, 23.42], [3.09, 13.28, 23.12], [1.99, 11.5, 22.48], [4.36, 15.1, 36.01], [0.76, 16.91, 35.45], [3.02, 16.91, 35.06], [1.48, 15.1, 34.24], [3.72, 15.1, 33.83], [0.15, 16.9, 33.09], [2.53, 16.91, 32.59], [1.35, 15.1, 31.88], [3.84, 15.1, 31.5], [0.67, 16.9, 30.65], [3.17, 16.91, 30.26], [1.99, 15.1, 29.56], [4.38, 15.1, 29.0], [0.79, 16.91, 28.3], [3.05, 16.91, 27.92], [1.42, 15.1, 27.06], [3.67, 15.1, 26.65], [0.1, 16.91, 25.96], [2.48, 16.91, 25.42], [1.28, 15.1, 24.71], [3.79, 15.1, 24.3], [0.62, 16.87, 23.42], [3.09, 16.93, 23.11], [2.07, 15.1, 22.38], [4.36, 0.65, 36.01], [0.76, 2.45, 35.45], [3.02, 2.45, 35.06], [1.48, 0.65, 34.24], [3.72, 0.65, 33.83], [0.15, 2.45, 33.09], [2.53, 2.45, 32.59], [1.35, 0.65, 31.88], [3.84, 0.65, 31.5], [0.67, 2.45, 30.65], [3.17, 2.46, 30.26], [1.99, 0.65, 29.56], [4.38, 0.65, 29.0], [0.79, 2.46, 28.3], [3.05, 2.46, 27.92], [1.41, 0.65, 27.06], [3.66, 0.65, 26.65], [0.08, 2.46, 25.97], [2.46, 2.45, 25.43], [1.27, 0.63, 24.71], [3.81, 0.65, 24.3], [0.59, 2.45, 23.48], [3.06, 2.46, 23.13], [1.99, 0.65, 22.48], [4.36, 4.26, 36.01], [0.76, 6.07, 35.45], [3.02, 6.07, 35.06], [1.48, 4.26, 34.24], [3.72, 4.26, 33.83], [0.15, 6.07, 33.09], [2.53, 6.07, 32.59], [1.35, 4.26, 31.88], [3.84, 4.26, 31.5], [0.67, 6.06, 30.65], [3.17, 6.07, 30.26], [1.99, 4.27, 29.56], [4.38, 4.26, 29.0], [0.79, 6.07, 28.3], [3.05, 6.07, 27.91], [1.41, 4.26, 27.06], [3.65, 4.26, 26.65], [0.08, 6.07, 25.99], [2.46, 6.07, 25.41], [1.25, 4.26, 24.74], [3.77, 4.28, 24.3], [0.63, 6.08, 23.53], [3.17, 6.07, 22.97], [1.94, 4.27, 22.47]], "largest_force_eV_per_A": 0.012}, "run_times": ["structure search with the learned potential PET-MAD and D3 (192 atoms): 256 s on 16 vCPUs (AMD EPYC).", "r²SCAN+rVV10 relaxation of a slab in our DFT code, 7 runs (72 to 192 atoms): 234 to 1,630 s each on 16 vCPUs (AMD EPYC).", "r²SCAN+rVV10 single point of a slab in our DFT code, 3 runs (192 atoms): 367 to 626 s each on 60 vCPUs (AMD EPYC).", "r²SCAN+rVV10 single point of a slab in our DFT code, 4 runs (72 to 120 atoms): 157 to 286 s each on 16 vCPUs (AMD EPYC, Intel Xeon)."]}